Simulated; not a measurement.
{"formula": "KMgAsO4·6H2O", "space_group": "Pmn2_1", "property": "spin–orbit splittings at the band edges", "method": {"name": "r²SCAN with spin–orbit coupling", "program": "dft", "known_error": "In our tests on 11 semiconductors with no atom heavier than tellurium, r²SCAN's split-off energies were typically 5% under the measured ones (in Carrier and Wei, arXiv:cond-mat/0403409), while its gaps are usually too narrow, and its spin splittings have had only one test against measurement (Sakano et al., arXiv:1205.3005)."}, "notes": ["The bands, and so the gap, were made self-consistent with spin–orbit coupling, with no atom moved.", "Coordinates of k are in the reciprocal axes of the conventional cell.", "The remaining notes are on the crystal's structure and ground state.", "The gap in r²SCAN+rVV10 is typically 20 to 30% too narrow, by our tests."], "values": {"r²SCAN_gap_without_the_coupling_eV": 4.78, "r²SCAN_gap_with_the_coupling_eV": 4.78, "valence_top_at": "near k = (0.33, 0.5, 0)", "conduction_bottom_at": "Γ", "valence_spin_splitting_meV": 2, "conduction_spin_splitting_meV": 0, "conduction_spin_splitting_coefficient_α_eV_Å": "under 0.05"}, "structure": {"cell": {"a": 7.19, "b": 6.21, "c": 10.773}, "sites": [["K", "2a", 0, 0.0976, -0.0052], ["Mg", "2a", 0, 0.1382, 0.3254], ["H", "4b", 0.1016, 0.7937, 0.4681], ["H", "4b", 0.1113, 0.4905, 0.1968], ["H", "4b", 0.1812, 0.8937, 0.6961], ["H", "4b", 0.1846, 0.6647, 0.9147], ["H", "4b", 0.1899, 0.2905, 0.5293], ["H", "4b", 0.2446, 0.865, 0.2054], ["As", "2a", 0, 0.501, 0.7235], ["O", "2a", 0, 0.3975, 0.2067], ["O", "2a", 0, 0.505, 0.8803], ["O", "2a", 0, 0.7542, 0.6654], ["O", "2a", 0, 0.8305, 0.4134], ["O", "4b", 0.1928, 0.3741, 0.6712], ["O", "4b", 0.2042, 0.0182, 0.2107], ["O", "4b", 0.2138, 0.2377, 0.4431]], "relaxed_in": "r²SCAN+rVV10", "starting_structure": "a calculated one from the Materials Project"}, "ground_state": {"method": "r²SCAN+rVV10", "program": "dft", "energy_above_hull_meV_per_atom": 22, "magnetic_order": "none"}, "notes_on_the_results": {"notes": ["Without the coupling, neither edge is a threefold level that lies clear of the other bands, so no split-off energy is given.", "Spins at the valence edge: the band's two branches lie 2.2 meV apart. The edge lies 0.146 Å⁻¹ from the zone-boundary point k = (0.5, 0.5, 0), where time reversal makes them meet, and 14 meV higher than the band there. That is more than the splitting, so the edge has been moved by something else, and no linear coefficient describes it.", "Spins at the conduction edge: the band's two branches lie within 1 meV of each other. Near Γ they have no splitting that is linear in k, or one with a coefficient under 0.05 eV Å."]}, "run_times": {"this_property": ["r²SCAN single point (50 atoms, 24 k-points): 24 s on 4 vCPUs (AMD EPYC).", "r²SCAN single point (50 atoms, 90 k-points): 22 s on 16 vCPUs (AMD EPYC).", "r²SCAN single point with band energies, 2 runs (50 atoms, 24 k-points): 15 s (bands at 14 k-points) and 29 s (bands at 58 k-points) on 16 vCPUs (AMD EPYC).", "r²SCAN+SOC single point with band energies (50 atoms, 24 k-points, with a search for the band edges over many further k-points): 2.1 min on 16 vCPUs (AMD EPYC).", "Together these used 53 vCPU-minutes."]}}